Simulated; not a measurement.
{"formula": "Ta8Fe", "space_group": "I4/mmm", "property": "surface energy and work function", "of": {"face": "(1 1 0)", "terminations": ["Ta2Fe, with 3 Ta at 2.27 Å beneath it as cut", "3 Ta, with 3 Ta at 2.36 Å beneath it as cut"]}, "method": {"name": "r²SCAN on a slab", "program": "dft", "known_error": "In our r²SCAN tests on four faces of Fe and Ni, work functions were 0.25 to 1.0 eV too low, and Fe's mean surface energy matched measurement; other magnets' are untested."}, "notes": ["The slab was started in the crystal's magnetic order, and no other was tried at the face.", "The surface stress is rough: in our test on one face of a metal, it went from 0.8 to 1.9 N/m with the mesh and the thickness.", "The moments are sizes, for each element's outermost atoms, however deep those lie. Each is within a sphere whose radius is about 0.4 of its atom's shortest bond, so a change in that bond at the face changes the value by that alone.", "The cut breaks 35.6 Ta–Ta (2.82 to 3.31 Å) and 17.8 Ta–Fe (2.76 to 3.24 Å) bonds per nm², for the two new faces together.", "The slab's two sides differ, so its energy and stress are their means, and any pair of numbers is in the order of the terminations.", "The slab is bare and stoichiometric. A learned potential (PET-OMat) chose its cut and starting positions, from which r²SCAN relaxed it, with its middle held. A reconstruction may have been missed, and no other thickness was tried.", "The values leave out spin–orbit coupling.", "The remaining notes are on the crystal's structure and ground state.", "r²SCAN puts the magnetic metals Cr, Fe and Co too low in energy beside many of their compounds, so one that has been made can seem unstable, most of all where that element is among its competing phases.", "r²SCAN can give a metal moments that are too large, or that the real one lacks, and can choose the wrong order."], "caution": "The crystal's structure or ground state is in some doubt; see the notes after the results.", "structure": {"cell": {"a": 9.749, "c": 3.269}, "sites": [["Ta", "8h", 0.339, 0.339, 0], ["Ta", "8i", 0.3325, 0, 0], ["Fe", "2a", 0, 0, 0]], "relaxed_in": "r²SCAN", "starting_structure": "a calculated one from the Alexandria database", "slab": {"atoms": 18, "thickness_A": 13.8, "surface_cell": {"a": 3.27, "b": 7.07, "gamma": 76.6}}}, "values": {"mean_surface_energy_J_per_m2": 2.52, "work_function_eV": [4.49, 4.96], "mean_tensile_surface_stress_averaged_over_directions_N_per_m": 2.5, "outer_atoms_move_out_from_slab_middle_A": [{"Ta": -0.03, "Fe": -0.25}, {"Ta": -0.09}], "moment_within_spheres_of_topmost_atoms_μB": [{"Fe": 2.43}, {"Fe": 1.77}], "their_moment_within_spheres_in_the_crystal_μB": [{"Fe": 1.81}, {"Fe": 1.81}]}, "ground_state": {"method": "r²SCAN", "program": "dft", "energy_above_hull_meV_per_atom": 51, "magnetic_order": "antiferromagnetic", "kind_of_order_is_decided_in_this_method": false}, "notes_on_the_results": {"notes": ["The remaining notes are on the crystal's structure and ground state.", "The magnetic order is undecided, since the lowest states are too close to rank with confidence.", "In its magnetic order, a distortion strains the crystal by up to 0.2%, which is averaged out in the structure that is given."]}, "run_times": {"this_property": ["The learned potential PET-OMat, first guess at the structure, which DFT may not use (18 atoms): 8 s on 4 vCPUs (Intel Xeon).", "The learned potential PET-OMat, screening and relaxations of candidate slabs, 3 runs (at most 96 atoms): from 42 s (1 face) to 3.4 min (9 faces) on 16 vCPUs, summing to 4.8 min.", "r²SCAN relaxation in a fixed cell, 3 runs (spin-polarised, cell with vacuum): from 78 s (18 atoms, 72 k-points, 5 steps) to 6.1 min (72 atoms, 18 k-points, 7 steps) on 16 vCPUs, summing to 9.8 min.", "r²SCAN single point, 4 runs (18 atoms, spin-polarised): from 5.2 min (680 k-points) to 25 min (672 k-points) on 4 vCPUs, summing to 48 min.", "r²SCAN single point, 2 runs (spin-polarised, cell with vacuum): 3.0 min (54 atoms, 51 k-points) and 5.0 min (72 atoms, 32 k-points) on 16 vCPUs (Intel Xeon).", "Together these used 9.2 vCPU-hours.", "These runs were for 3 cuts of its faces together."]}}